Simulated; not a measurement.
{"film": "amorphous In–Ga–Zn oxide (In:Ga:Zn = 1:1:2)", "defect": "none", "method": "Plane-wave PAW DFT in VASP 6.6.1, with the potentials In_d, Ga_d_GW, Zn, O and H, at 450 eV, in a periodic amorphous cell of about 72 metal atoms, made self-consistent at the one k-point (¼, ¼, ¼). Each run begins with a rough one in PBEsol, which in a charged cell gives a BRMIX warning, as it starts from neutral atoms. Every run is a single point at a structure that r²SCAN relaxed in our DFT code, in a cell that a learned potential had quenched. The O K edge is the absorption of X-rays by one O's 1s electron, in the dipole approximation, as the mean of three polarisations. The cell is made self-consistent, without spin, with a whole 1s electron or half of one taken from that O and from the cell, in the meta-GGA r²SCAN or LAK. With that density held, the empty levels are found at four special k-points. A line's energy is its level, plus the cost in total energy of the whole hole in the same functional, plus one constant for each method, which puts crystalline ZnO's highest peak at 537.6 eV, the median of seven published spectra, which span 1.1 eV. Lines are Gaussians, 1 eV wide at half height, and there are no vibrations or excitations of a second electron. Everything is for 528 to 548 eV. The edge is where the cross-section first reaches 0.25 Mb, the mean energy is weighted by it, and a peak is a maximum that stands out by 3% of the highest. An initial-state shift is the depth of r²SCAN's 1s level with no hole, less the mean in the perfect cell. The O were drawn at random. In, Ga and Zn count as bonded to O within 2.65, 2.35 and 2.5 Å, and to H within 2.45, 2.2 and 2.25, and H to O within 1.3.", "film's_making": "The film is modelled by 8 cubic, periodic and stoichiometric cells of 162 atoms, with no surface and no hydrogen of their own. A learned potential cooled each from a melt, at 30 K/ps from 1,900 to 700 K, at no pressure. Most compositions were cooled more slowly, but those like this one then tend to crystallise. r²SCAN relaxed the cells to zero pressure, though a cube keeps a shear stress of about 1 GPa, and aged them: it put a vacancy (neutral, and +2) or a proton at each O, or a hydride beside each metal atom, relaxed, undid that and relaxed again, and kept any form that was over 0.04 eV lower with no O–O or metal–metal bond. A wider search can still find lower ones. A sputtered or ALD film isn't made so, and its structure may differ.", "known_errors": "At three sites in r²SCAN with a whole hole, a 3×3×3 mesh in place of the four k-points changed the cross-section by 1% on average, and moved the edge and peaks by at most 0.1 eV, though a faint peak can come or go. No larger cell was tried, and no second code has repeated a spectrum.", "lab_check": "Six measured peaks of crystalline β-Ga₂O₃, In₂O₃ and Mg(OH)₂ were compared with our nearest ones. On the scale that we had fixed beforehand, from the highest peaks of ZnO and MgO, r²SCAN's with a whole hole were 1.0 eV off on average, or 30% of the peaks' spacing, which misses our bar of 15%. That matched different peaks of MgO, so after seeing the spectra we set the scale here on ZnO alone. On it the miss is 0.5 eV (15%) with a whole hole in either functional, which is no fresh test. Half a hole does as well on the oxides, but gives no separate first peak in the hydroxide. The heights weren't checked, and we found no measured spectrum of a film like these or of a defect.", "series": "O K edges: perfect cells of amorphous In–Ga–Zn oxide (In:Ga:Zn = 1:1:2)", "cell": {"name": "cell 3", "atoms": "In18 Ga18 Zn36 O90", "side_Å": 12.61, "film's_density_g/cm³": 5.67}, "atoms": [{"O": "atom 139", "neighbours_(and_how_many_O_each_metal_has)": "Ga at 1.84 Å (5 O), Zn at 1.98 Å (4 O), In at 2.11 Å (5 O), In at 2.35 Å (6 O)", "initial-state_shift_in_r²SCAN_eV": -0.22, "cross-section_in_Mb_at_every_0.5_eV_from_528_eV": {"r²SCAN, whole hole": "0.00 0.00 0.00 0.00 0.00 0.00 0.02 0.06 0.16 0.30 0.47 0.63 0.71 0.78 0.92 1.06 1.04 0.98 0.90 0.83 0.74 0.68 0.65 0.61 0.55 0.52 0.54 0.58 0.60 0.52 0.43 0.39 0.38 0.34 0.32 0.33 0.32 0.31 0.29 0.30 0.34"}, "peaks_in_eV_(and_Mb)": {"r²SCAN, whole hole": "535.6 (1.07), 541.9 (0.61)", "r²SCAN, half a hole": "537.0 (1.09), 541.4 (0.74)", "LAK, whole hole": "535.6 (1.04), 542.0 (0.58)"}, "edge_eV": {"r²SCAN, whole hole": 532.33, "r²SCAN, half a hole": 532.24, "LAK, whole hole": 532.3}, "mean_energy_eV": {"r²SCAN, whole hole": 538.79, "r²SCAN, half a hole": 539.12, "LAK, whole hole": 538.77}}, {"O": "atom 148", "neighbours_(and_how_many_O_each_metal_has)": "Zn at 1.94 Å (4 O), Zn at 2.10 Å (5 O), In at 2.18 Å (5 O), In at 2.30 Å (6 O)", "initial-state_shift_in_r²SCAN_eV": 0.07, "cross-section_in_Mb_at_every_0.5_eV_from_528_eV": {"r²SCAN, whole hole": "0.00 0.00 0.00 0.00 0.00 0.03 0.10 0.28 0.56 0.76 0.77 0.75 0.73 0.66 0.63 0.68 0.75 0.76 0.81 1.00 1.17 1.05 0.83 0.63 0.49 0.42 0.37 0.33 0.33 0.33 0.30 0.27 0.27 0.27 0.27 0.27 0.26 0.27 0.26 0.24 0.25"}, "peaks_in_eV_(and_Mb)": {"r²SCAN, whole hole": "532.7 (0.78), 538.0 (1.17)", "r²SCAN, half a hole": "533.0 (0.87), 538.1 (1.38)", "LAK, whole hole": "532.7 (0.75), 538.0 (1.12)"}, "edge_eV": {"r²SCAN, whole hole": 531.44, "r²SCAN, half a hole": 531.27, "LAK, whole hole": 531.4}, "mean_energy_eV": {"r²SCAN, whole hole": 537.99, "r²SCAN, half a hole": 538.19, "LAK, whole hole": 537.97}}, {"O": "atom 142", "neighbours_(and_how_many_O_each_metal_has)": "Ga at 1.84 Å (4 O), Zn at 1.91 Å (4 O), In at 2.12 Å (5 O)", "initial-state_shift_in_r²SCAN_eV": -0.76, "cross-section_in_Mb_at_every_0.5_eV_from_528_eV": {"r²SCAN, whole hole": "0.00 0.00 0.00 0.00 0.01 0.02 0.05 0.10 0.21 0.39 0.66 0.82 0.82 0.76 0.69 0.65 0.67 0.77 0.96 1.09 1.09 1.08 0.97 0.72 0.54 0.44 0.38 0.39 0.37 0.30 0.26 0.25 0.25 0.29 0.34 0.39 0.40 0.39 0.38 0.39 0.39"}, "peaks_in_eV_(and_Mb)": {"r²SCAN, whole hole": "533.7 (0.83), 537.7 (1.10)", "r²SCAN, half a hole": "533.7 (0.74), 538.6 (1.45)", "LAK, whole hole": "533.8 (0.85), 538.5 (1.04)"}, "edge_eV": {"r²SCAN, whole hole": 532.15, "r²SCAN, half a hole": 532.06, "LAK, whole hole": 532.15}, "mean_energy_eV": {"r²SCAN, whole hole": 538.66, "r²SCAN, half a hole": 538.99, "LAK, whole hole": 538.64}}, {"O": "atom 89", "neighbours_(and_how_many_O_each_metal_has)": "Zn at 1.94 Å (4 O), Zn at 1.97 Å (4 O), Zn at 1.99 Å (4 O), In at 2.25 Å (6 O)", "initial-state_shift_in_r²SCAN_eV": 0.08, "cross-section_in_Mb_at_every_0.5_eV_from_528_eV": {"r²SCAN, whole hole": "0.00 0.00 0.00 0.00 0.00 0.00 0.03 0.09 0.23 0.37 0.58 0.83 0.92 0.92 0.94 0.89 0.80 0.87 1.07 1.04 0.89 0.73 0.57 0.50 0.46 0.47 0.48 0.43 0.33 0.29 0.29 0.30 0.30 0.33 0.40 0.47 0.46 0.42 0.40 0.41 0.40"}, "peaks_in_eV_(and_Mb)": {"r²SCAN, whole hole": "535.0 (0.94), 537.2 (1.09), 545.7 (0.47)", "r²SCAN, half a hole": "535.1 (0.96), 537.4 (1.26), 545.4 (0.52)", "LAK, whole hole": "534.9 (0.92), 537.1 (1.05), 545.7 (0.46)"}, "edge_eV": {"r²SCAN, whole hole": 532.08, "r²SCAN, half a hole": 532.0, "LAK, whole hole": 532.05}, "mean_energy_eV": {"r²SCAN, whole hole": 538.66, "r²SCAN, half a hole": 538.88, "LAK, whole hole": 538.61}}, {"O": "atom 147", "neighbours_(and_how_many_O_each_metal_has)": "Ga at 1.84 Å (4 O), Zn at 2.06 Å (5 O), Zn at 2.08 Å (5 O), Zn at 2.15 Å (4 O)", "initial-state_shift_in_r²SCAN_eV": 0.0, "cross-section_in_Mb_at_every_0.5_eV_from_528_eV": {"r²SCAN, whole hole": "0.00 0.00 0.00 0.00 0.00 0.01 0.05 0.11 0.22 0.37 0.57 0.75 0.84 0.84 0.87 1.04 1.14 1.02 0.92 0.87 0.83 0.76 0.65 0.60 0.64 0.64 0.56 0.49 0.47 0.44 0.37 0.28 0.24 0.24 0.25 0.28 0.30 0.28 0.27 0.29 0.29"}, "peaks_in_eV_(and_Mb)": {"r²SCAN, whole hole": "535.9 (1.14), 540.2 (0.65)", "r²SCAN, half a hole": "535.9 (1.17), 537.4 (1.17), 540.1 (0.88)", "LAK, whole hole": "535.8 (1.13), 540.3 (0.63)"}, "edge_eV": {"r²SCAN, whole hole": 532.1, "r²SCAN, half a hole": 532.11, "LAK, whole hole": 532.02}, "mean_energy_eV": {"r²SCAN, whole hole": 538.34, "r²SCAN, half a hole": 538.73, "LAK, whole hole": 538.28}}, {"O": "atom 74", "neighbours_(and_how_many_O_each_metal_has)": "Ga at 1.82 Å (4 O), Zn at 1.89 Å (4 O), Zn at 2.03 Å (4 O)", "initial-state_shift_in_r²SCAN_eV": -0.66, "cross-section_in_Mb_at_every_0.5_eV_from_528_eV": {"r²SCAN, whole hole": "0.00 0.00 0.00 0.00 0.01 0.03 0.06 0.11 0.18 0.30 0.49 0.71 0.86 0.92 0.95 1.03 1.20 1.22 1.03 0.92 0.77 0.62 0.56 0.52 0.42 0.35 0.36 0.37 0.33 0.28 0.26 0.26 0.26 0.28 0.30 0.34 0.36 0.36 0.39 0.44 0.46"}, "peaks_in_eV_(and_Mb)": {"r²SCAN, whole hole": "536.3 (1.24)", "r²SCAN, half a hole": "536.7 (1.46)", "LAK, whole hole": "536.2 (1.21)"}, "edge_eV": {"r²SCAN, whole hole": 532.35, "r²SCAN, half a hole": 532.33, "LAK, whole hole": 532.29}, "mean_energy_eV": {"r²SCAN, whole hole": 538.42, "r²SCAN, half a hole": 538.72, "LAK, whole hole": 538.37}}, {"O": "atom 135", "neighbours_(and_how_many_O_each_metal_has)": "Ga at 1.87 Å (4 O), Zn at 2.01 Å (4 O), Ga at 2.15 Å (5 O), In at 2.22 Å (5 O)", "initial-state_shift_in_r²SCAN_eV": 0.39, "cross-section_in_Mb_at_every_0.5_eV_from_528_eV": {"r²SCAN, whole hole": "0.00 0.00 0.00 0.00 0.00 0.00 0.01 0.04 0.14 0.29 0.50 0.78 0.98 1.01 0.92 0.88 0.98 0.97 0.83 0.90 1.00 0.96 0.83 0.70 0.58 0.44 0.35 0.32 0.29 0.27 0.27 0.28 0.29 0.29 0.30 0.34 0.41 0.44 0.43 0.44 0.45"}, "peaks_in_eV_(and_Mb)": {"r²SCAN, whole hole": "534.3 (1.02), 536.2 (1.01), 538.1 (1.01)", "r²SCAN, half a hole": "534.4 (0.89), 536.1 (1.06), 538.0 (1.23)", "LAK, whole hole": "534.3 (1.00), 536.2 (0.98), 538.1 (0.96)"}, "edge_eV": {"r²SCAN, whole hole": 532.39, "r²SCAN, half a hole": 532.28, "LAK, whole hole": 532.34}, "mean_energy_eV": {"r²SCAN, whole hole": 538.64, "r²SCAN, half a hole": 538.92, "LAK, whole hole": 538.61}}, {"O": "atom 157", "neighbours_(and_how_many_O_each_metal_has)": "Zn at 1.97 Å (4 O), Zn at 2.00 Å (4 O), Zn at 2.01 Å (4 O), Zn at 2.03 Å (4 O)", "initial-state_shift_in_r²SCAN_eV": -0.18, "cross-section_in_Mb_at_every_0.5_eV_from_528_eV": {"r²SCAN, whole hole": "0.00 0.00 0.00 0.00 0.00 0.01 0.02 0.06 0.12 0.27 0.49 0.73 0.94 1.09 1.21 1.30 1.26 1.15 1.05 0.86 0.62 0.45 0.42 0.46 0.50 0.50 0.45 0.38 0.33 0.33 0.31 0.27 0.24 0.24 0.28 0.33 0.35 0.36 0.36 0.37 0.40"}, "peaks_in_eV_(and_Mb)": {"r²SCAN, whole hole": "535.6 (1.31), 540.2 (0.51)", "r²SCAN, half a hole": "536.7 (1.56), 539.7 (0.70)", "LAK, whole hole": "535.5 (1.30), 540.2 (0.50)"}, "edge_eV": {"r²SCAN, whole hole": 532.45, "r²SCAN, half a hole": 532.32, "LAK, whole hole": 532.35}, "mean_energy_eV": {"r²SCAN, whole hole": 538.31, "r²SCAN, half a hole": 538.59, "LAK, whole hole": 538.24}}], "mean_spectrum_of_those_atoms": {"cross-section_in_Mb_at_every_0.5_eV_from_528_eV": {"r²SCAN, whole hole": "0.00 0.00 0.00 0.00 0.00 0.01 0.04 0.11 0.23 0.38 0.57 0.75 0.85 0.87 0.89 0.94 0.98 0.97 0.95 0.94 0.89 0.79 0.69 0.59 0.52 0.47 0.44 0.41 0.38 0.34 0.31 0.29 0.28 0.28 0.31 0.34 0.36 0.35 0.35 0.36 0.37", "r²SCAN, half a hole": "0.00 0.00 0.00 0.00 0.01 0.03 0.08 0.15 0.25 0.39 0.55 0.66 0.73 0.77 0.85 0.95 1.02 1.09 1.15 1.18 1.13 1.04 0.94 0.83 0.73 0.65 0.60 0.55 0.49 0.43 0.39 0.36 0.34 0.35 0.38 0.40 0.40 0.39 0.40 0.41 0.41", "LAK, whole hole": "0.00 0.00 0.00 0.00 0.00 0.02 0.05 0.12 0.24 0.39 0.57 0.74 0.84 0.86 0.88 0.93 0.95 0.93 0.90 0.88 0.84 0.76 0.66 0.57 0.50 0.46 0.42 0.40 0.37 0.33 0.30 0.28 0.27 0.28 0.30 0.33 0.35 0.34 0.34 0.35 0.37"}, "peaks_in_eV_(and_Mb)": {"r²SCAN, whole hole": "536.1 (0.98)", "r²SCAN, half a hole": "537.4 (1.18)", "LAK, whole hole": "535.9 (0.95)"}, "edge_eV": {"r²SCAN, whole hole": 532.08, "r²SCAN, half a hole": 531.99, "LAK, whole hole": 532.03}, "mean_energy_eV": {"r²SCAN, whole hole": 538.48, "r²SCAN, half a hole": 538.77, "LAK, whole hole": 538.44}}, "run_times": ["r²SCAN ground state, with core levels and field gradients, in VASP (162 atoms): 491 s on 16 vCPUs (Intel Xeon).", "r²SCAN single point with a core hole, and its absorption at that density, in VASP, 8 runs (162 atoms): 1,266 to 4,833 s each on 16 vCPUs (AMD EPYC, Intel Xeon).", "r²SCAN single point with half a core hole, and its absorption at that density, in VASP, 8 runs (162 atoms): 1,233 to 2,921 s each on 16 vCPUs (AMD EPYC, Intel Xeon).", "LAK single point with a core hole, and its absorption at that density, in VASP, 8 runs (162 atoms): 1,242 to 2,682 s each on 16 vCPUs (AMD EPYC, Intel Xeon).", "LAK ground state, with core levels and field gradients, in VASP (162 atoms): 1,077 s on 16 vCPUs (AMD EPYC)."]}